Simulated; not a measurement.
{"formula": "PdPt2P", "space_group": "Cmcm", "property": "electric field gradients and quadrupole couplings", "method": {"name": "r²SCAN", "program": "dft", "known_error": "In our tests on 74 crystals, 83 quadrupole couplings of various elements lay typically 10% from the measured ones, and within 25% four times in five, though small ones can be far off."}, "notes": ["The gradients are for atoms at rest. Vzz is the tensor's principal value of largest size.", "Spin–orbit coupling is left out, which can move the gradients at and beside Pt. In our tests it moved some heavy elements' by next to nothing, and Bi's in Bi₂Se₃ by over half."], "caution": "Some of these results are doubtful; see the notes after them.", "structure": {"cell": {"a": 3.728, "b": 10.004, "c": 6.464}, "sites": [["Pd", "4c", 0, 0.024, 0.25], ["Pt", "8f", 0, 0.3583, 0.0174], ["P", "4c", 0, 0.796, 0.25]], "relaxed_in": "r²SCAN", "starting_structure": "a calculated one from the Alexandria database"}, "values": {"sites": {"Pd": {"Vzz_1e21_V_per_m2": null}, "Pt": {"Vzz_1e21_V_per_m2": null}, "P": {"Vzz_1e21_V_per_m2": 2.24, "asymmetry": 0.37, "Vzz_axis": "along a"}}}, "ground_state": {"method": "r²SCAN", "program": "dft", "energy_above_hull_meV_per_atom": 34, "magnetic_order": "none"}, "notes_on_the_results": {"notes": ["In 10²¹ V/m², Vzz comes out as +11.4 (asymmetry 0.01) at Pd and −9.2 (asymmetry 0.89) at Pt. That isn't given as a value, since it's what is left of large parts that cancel, on which our codes have disagreed.", "By Löwdin's projections, P's p orbital along the axis of Vzz holds 1.13 electrons, and the two across it 1.16 each on average. These counts move charge from anions to cations, so they compare only between sites with like neighbours, and to about 0.03 electron. In our tests an imbalance of under 0.2 electron followed the gradient poorly.", "Where the asymmetry is near 1, Vzz's sign and axis say little."]}, "run_times": {"this_property": ["r²SCAN single point with electric field gradients, 2 runs (8 atoms): 12 s (1,600 k-points) and 19 s (3,240 k-points) on 16 vCPUs (AMD EPYC).", "r²SCAN single point (8 atoms, 750 k-points): 28 s on 4 vCPUs (AMD EPYC).", "Together these used 10 vCPU-minutes."]}}